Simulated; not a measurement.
{"formula": "LaIn3S6", "space_group": "P2_1/m", "property": "infrared spectrum", "method": {"name": "r²SCAN, from the harmonic vibrations at Γ and the Born charges", "program": "dft", "known_error": "In our tests of r²SCAN on 200 measured infrared and Raman lines of 41 crystals, half of the frequencies were within 1.6% and nine in ten within 7%, soft ones worst, but no intensity was compared with a measurement."}, "notes": ["By symmetry, the optical modes are 20Ag + 10Bg, seen in Raman spectra alone; and 9Au + 18Bu, seen in infrared spectra alone.", "Only a few kinds of bond are examined in naming a mode's motion, so it may also stretch others.", "The lines are at their harmonic, transverse frequencies. Stability away from Γ wasn't calculated. Intensities are areas, averaged over directions and for a mole of the formula as it's written. A relative one has the largest as 100, and is null where symmetry forbids the line. Brackets give the direction of the field that is absorbed. Only the main shares of the kinetic energy are given.", "The remaining notes are on the crystal's structure and ground state.", "The gap in r²SCAN is typically 20 to 30% too narrow, by our tests."], "structure": {"cell": {"a": 11.044, "b": 3.921, "c": 11.359, "beta": 113.07}, "sites": [["La", "2e", 0.2094, 0.25, 0.0591], ["In", "2e", 0.3331, 0.25, 0.4487], ["In", "2e", 0.6015, 0.25, 0.1705], ["In", "2e", 0.9814, 0.25, 0.7028], ["S", "2e", 0.1028, 0.25, 0.4513], ["S", "2e", 0.2389, 0.25, 0.7923], ["S", "2e", 0.5585, 0.25, 0.3928], ["S", "2e", 0.5801, 0.25, 0.9246], ["S", "2e", 0.7555, 0.25, 0.7307], ["S", "2e", 0.9634, 0.25, 0.1074]], "relaxed_in": "r²SCAN", "starting_structure": "a calculated one from the Alexandria database"}, "values": {"infrared_active_lines": 27, "strongest_line_cm-1": 188, "its_intensity_km_per_mol": 1309, "total_intensity_km_per_mol": 5198, "highest_polar_longitudinal_frequency_cm-1": 333, "lines": [{"frequency_cm-1": 45, "symmetry": "Au (∥ b)", "relative_intensity": 1, "raman_active": false, "kinetic_energy": "In 69%, S 20%"}, {"frequency_cm-1": 50, "symmetry": "Bg", "relative_intensity": null, "raman_active": true, "kinetic_energy": "In 82%, S 18%"}, {"frequency_cm-1": 55, "symmetry": "Ag", "relative_intensity": null, "raman_active": true, "kinetic_energy": "In 75%, La 16%"}, {"frequency_cm-1": 57, "symmetry": "Bu (⊥ b)", "relative_intensity": 2, "raman_active": false, "kinetic_energy": "In 81%"}, {"frequency_cm-1": 61, "symmetry": "Ag", "relative_intensity": null, "raman_active": true, "kinetic_energy": "In 73%"}, {"frequency_cm-1": 66, "symmetry": "Bg", "relative_intensity": null, "raman_active": true, "kinetic_energy": "In 81%, S 15%"}, {"frequency_cm-1": 68, "symmetry": "Au (∥ b)", "relative_intensity": 0, "raman_active": false, "kinetic_energy": "In 85%"}, {"frequency_cm-1": 68, "symmetry": "Ag", "relative_intensity": null, "raman_active": true, "kinetic_energy": "In 80%"}, {"frequency_cm-1": 71, "symmetry": "Bu (⊥ b)", "relative_intensity": 0, "raman_active": false, "kinetic_energy": "In 51%, La 32%, S 17%"}, {"frequency_cm-1": 76, "symmetry": "Bg", "relative_intensity": null, "raman_active": true, "kinetic_energy": "In 85%"}, {"frequency_cm-1": 79, "symmetry": "Au (∥ b)", "relative_intensity": 2, "raman_active": false, "kinetic_energy": "La 46%, In 41%"}, {"frequency_cm-1": 83, "symmetry": "Bu (⊥ b)", "relative_intensity": 9, "raman_active": false, "kinetic_energy": "In 79%, S 19%"}, {"frequency_cm-1": 85, "symmetry": "Bg", "relative_intensity": null, "raman_active": true, "kinetic_energy": "La 84%"}, {"frequency_cm-1": 93, "symmetry": "Ag", "relative_intensity": null, "raman_active": true, "kinetic_energy": "In 55%, La 33%"}, {"frequency_cm-1": 112, "symmetry": "Ag", "relative_intensity": null, "raman_active": true, "kinetic_energy": "In 61%, La 29%"}, {"frequency_cm-1": 116, "symmetry": "Ag", "relative_intensity": null, "raman_active": true, "kinetic_energy": "In 72%, S 19%"}, {"frequency_cm-1": 118, "symmetry": "Bu (⊥ b)", "relative_intensity": 6, "raman_active": false, "kinetic_energy": "In 49%, La 33%, S 18%"}, {"frequency_cm-1": 127, "symmetry": "Bu (⊥ b)", "relative_intensity": 2, "raman_active": false, "kinetic_energy": "In 43%, S 34%, La 24%"}, {"frequency_cm-1": 134, "symmetry": "Ag", "relative_intensity": null, "raman_active": true, "kinetic_energy": "S 40%, La 34%, In 27%"}, {"frequency_cm-1": 137, "symmetry": "Bu (⊥ b)", "relative_intensity": 14, "raman_active": false, "kinetic_energy": "S 64%, In 27%"}, {"frequency_cm-1": 144, "symmetry": "Ag", "relative_intensity": null, "raman_active": true, "kinetic_energy": "S 50%, La 31%, In 19%"}, {"frequency_cm-1": 145, "symmetry": "Bu (⊥ b)", "relative_intensity": 10, "raman_active": false, "kinetic_energy": "In 60%, S 20%, La 19%"}, {"frequency_cm-1": 168, "symmetry": "Bu (⊥ b)", "relative_intensity": 17, "raman_active": false, "kinetic_energy": "S 80%", "motion": "stretches In–S"}, {"frequency_cm-1": 172, "symmetry": "Ag", "relative_intensity": null, "raman_active": true, "kinetic_energy": "In 59%, S 22%, La 19%"}, {"frequency_cm-1": 172, "symmetry": "Au (∥ b)", "relative_intensity": 5, "raman_active": false, "kinetic_energy": "S 96%", "motion": "stretches In–S"}, {"frequency_cm-1": 177, "symmetry": "Bu (⊥ b)", "relative_intensity": 51, "raman_active": false, "kinetic_energy": "S 84%", "motion": "stretches In–S"}, {"frequency_cm-1": 179, "symmetry": "Ag", "relative_intensity": null, "raman_active": true, "kinetic_energy": "S 92%", "motion": "stretches In–S"}, {"frequency_cm-1": 184, "symmetry": "Bg", "relative_intensity": null, "raman_active": true, "kinetic_energy": "S 97%", "motion": "stretches In–S"}, {"frequency_cm-1": 188, "symmetry": "Au (∥ b)", "relative_intensity": 100, "raman_active": false, "kinetic_energy": "S 76%, La 19%", "motion": "stretches In–S"}, {"frequency_cm-1": 195, "symmetry": "Bu (⊥ b)", "relative_intensity": 19, "raman_active": false, "kinetic_energy": "S 84%", "motion": "stretches In–S"}, {"frequency_cm-1": 196, "symmetry": "Bu (⊥ b)", "relative_intensity": 56, "raman_active": false, "kinetic_energy": "S 84%", "motion": "stretches In–S"}, {"frequency_cm-1": 199, "symmetry": "Au (∥ b)", "relative_intensity": 3, "raman_active": false, "kinetic_energy": "S 94%", "motion": "stretches In–S"}, {"frequency_cm-1": 202, "symmetry": "Ag", "relative_intensity": null, "raman_active": true, "kinetic_energy": "S 88%", "motion": "stretches In–S"}, {"frequency_cm-1": 209, "symmetry": "Bg", "relative_intensity": null, "raman_active": true, "kinetic_energy": "S 92%", "motion": "stretches In–S"}, {"frequency_cm-1": 218, "symmetry": "Ag", "relative_intensity": null, "raman_active": true, "kinetic_energy": "S 96%"}, {"frequency_cm-1": 218, "symmetry": "Au (∥ b)", "relative_intensity": 18, "raman_active": false, "kinetic_energy": "S 85%", "motion": "stretches In–S"}, {"frequency_cm-1": 223, "symmetry": "Bu (⊥ b)", "relative_intensity": 39, "raman_active": false, "kinetic_energy": "S 86%", "motion": "stretches In–S"}, {"frequency_cm-1": 225, "symmetry": "Bg", "relative_intensity": null, "raman_active": true, "kinetic_energy": "S 92%", "motion": "stretches In–S"}, {"frequency_cm-1": 231, "symmetry": "Ag", "relative_intensity": null, "raman_active": true, "kinetic_energy": "S 92%"}, {"frequency_cm-1": 231, "symmetry": "Bg", "relative_intensity": null, "raman_active": true, "kinetic_energy": "S 92%", "motion": "stretches In–S"}, {"frequency_cm-1": 244, "symmetry": "Ag", "relative_intensity": null, "raman_active": true, "kinetic_energy": "S 94%", "motion": "stretches In–S"}, {"frequency_cm-1": 249, "symmetry": "Bu (⊥ b)", "relative_intensity": 11, "raman_active": false, "kinetic_energy": "S 83%", "motion": "stretches In–S"}, {"frequency_cm-1": 251, "symmetry": "Ag", "relative_intensity": null, "raman_active": true, "kinetic_energy": "S 93%", "motion": "stretches In–S"}, {"frequency_cm-1": 253, "symmetry": "Au (∥ b)", "relative_intensity": 13, "raman_active": false, "kinetic_energy": "S 86%", "motion": "stretches In–S"}, {"frequency_cm-1": 257, "symmetry": "Bg", "relative_intensity": null, "raman_active": true, "kinetic_energy": "S 87%", "motion": "stretches In–S"}, {"frequency_cm-1": 267, "symmetry": "Ag", "relative_intensity": null, "raman_active": true, "kinetic_energy": "S 88%", "motion": "stretches In–S"}, {"frequency_cm-1": 268, "symmetry": "Au (∥ b)", "relative_intensity": 8, "raman_active": false, "kinetic_energy": "S 88%", "motion": "stretches In–S"}, {"frequency_cm-1": 275, "symmetry": "Bu (⊥ b)", "relative_intensity": 4, "raman_active": false, "kinetic_energy": "S 90%", "motion": "stretches In–S"}, {"frequency_cm-1": 275, "symmetry": "Bg", "relative_intensity": null, "raman_active": true, "kinetic_energy": "S 88%", "motion": "stretches In–S"}, {"frequency_cm-1": 281, "symmetry": "Bu (⊥ b)", "relative_intensity": 0, "raman_active": false, "kinetic_energy": "S 89%", "motion": "stretches In–S"}, {"frequency_cm-1": 291, "symmetry": "Ag", "relative_intensity": null, "raman_active": true, "kinetic_energy": "S 95%", "motion": "stretches In–S"}, {"frequency_cm-1": 295, "symmetry": "Ag", "relative_intensity": null, "raman_active": true, "kinetic_energy": "S 87%", "motion": "stretches In–S"}, {"frequency_cm-1": 296, "symmetry": "Bu (⊥ b)", "relative_intensity": 0, "raman_active": false, "kinetic_energy": "S 92%"}, {"frequency_cm-1": 301, "symmetry": "Bu (⊥ b)", "relative_intensity": 2, "raman_active": false, "kinetic_energy": "S 91%"}, {"frequency_cm-1": 310, "symmetry": "Ag", "relative_intensity": null, "raman_active": true, "kinetic_energy": "S 97%", "motion": "stretches In–S"}, {"frequency_cm-1": 323, "symmetry": "Bu (⊥ b)", "relative_intensity": 5, "raman_active": false, "kinetic_energy": "S 96%", "motion": "stretches In–S"}, {"frequency_cm-1": 333, "symmetry": "Ag", "relative_intensity": null, "raman_active": true, "kinetic_energy": "S 92%", "motion": "stretches In–S"}]}, "ground_state": {"method": "r²SCAN", "program": "dft", "energy_above_hull_meV_per_atom": 31, "magnetic_order": "none"}, "notes_on_the_results": {"notes": ["The Born charges, as means over directions and each element's atoms, are 4.15 for La, 3.74 for In and −2.56 for S. A line's dipole needn't follow from the mean Born charges, since their principal values run from 2.80 to 4.26 for In and from −3.37 to −1.58 for S."]}, "run_times": {"this_property": ["r²SCAN DFPT Γ-point phonons, permittivity and Born charges with their ground state (20 atoms, 40 k-points, 120-point k-mesh for the density and further k-points of its own for the field's response): 5.0 min on 16 vCPUs (Intel Xeon)."]}}